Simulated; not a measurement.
{"formula": "Sc2Se3", "space_group": "P2_1/m", "property": "relaxed structure and formation energy", "method": {"name": "r²SCAN+rVV10", "program": "dft"}, "notes": ["A learned potential took the relaxation's first steps, and DFT finished it. No distortion of lower symmetry was looked for, except any that an order of spins or orbitals brings, so the crystal may be unstable against one.", "The hull is built from a list of measured and predicted phases of these elements, in the same method. Most of those were relaxed by a learned potential and then loosely by DFT, which in a few left the potential's cell as it was.", "In our tests the cohesive energies of 22 transition metals missed by 0.4 eV per atom on average, and a compound carries its elements' errors in proportion.", "A label such as Sc1 counts that element's sites, in the structure's order.", "The formation energy is relative to hcp Sc (ferromagnetic in r²SCAN+rVV10, unlike the real metal; the moments lower that metal by about 40 meV per Sc atom) and trigonal Se.", "The gap in r²SCAN+rVV10 is typically 20 to 30% too narrow, by our tests."], "structure": {"cell": {"a": 6.682, "b": 3.848, "c": 9.649, "beta": 101.9}, "sites": [["Sc", "2e", 0.1386, 0.25, 0.1449], ["Sc", "2e", 0.2685, 0.25, 0.519], ["Se", "2e", 0.5189, 0.25, 0.3305], ["Se", "2e", 0.7583, 0.25, 0.0065], ["Se", "2e", 0.9535, 0.25, 0.6562]], "relaxed_in": "r²SCAN+rVV10", "before_relaxation": {"source": "a calculated one from the Alexandria database", "space_group": "P2_1/m", "cell": {"a": 6.757, "b": 3.87, "c": 9.807, "beta": 102.56}, "sites": [["Sc", "2e", 0.1333, 0.25, 0.1467], ["Sc", "2e", 0.269, 0.25, 0.5176], ["Se", "2e", 0.5166, 0.25, 0.3323], ["Se", "2e", 0.7585, 0.25, 0.0004], ["Se", "2e", 0.9569, 0.25, 0.6558]]}}, "values": {"formation_energy_eV_per_atom": -1.937, "energy_above_hull_meV_per_atom": 40, "cohesive_energy_eV_per_atom": 5.24, "band_gap_eV": 1.23, "gap_is_direct": false, "least_direct_gap_eV": 1.29, "density_g_per_cm3": 4.47, "volume_Å3_per_atom": 24.27, "magnetic_order": "none", "dimensions_of_bonding": 3, "is_polar": false, "nearest_neighbours_Å": {"Sc–Se": 2.59}, "neighbours": {"Sc1": "6 Se at 2.59 to 2.87 Å [ScSe₆ octahedron, uneven bonds, angles 82 to 96°]", "Sc2": "6 Se (2 at 2.64, 2 at 2.71 and 2 at 2.78 Å) [ScSe₆ octahedron, angles 85 to 97°]", "Se1": "4 Sc (2 at 2.64, 1 at 2.71 and 1 at 2.79 Å)", "Se2": "3 Sc (2 at 2.59 and 1 at 2.62 Å)", "Se3": "5 Sc (1 at 2.71, 2 at 2.78 and 2 at 2.87 Å)"}, "shortest_distances_of_other_pairs_Å": {"Sc–Sc": 3.53}, "lowest_mixture_of_other_formulas": [{"formula": "Sc5Se8", "space_group": "C2/m", "share_of_atoms": 0.65, "formation_energy_eV_per_atom": -1.822, "structure_is_from": "Alexandria"}, {"formula": "Sc3Se4", "space_group": "C2/m", "share_of_atoms": 0.35, "formation_energy_eV_per_atom": -1.98, "structure_is_by_analogy": true}], "energy_above_that_mixture_meV_per_atom": -59}, "measured": ["Measured on Sc2Se3 (Fddd): band gap 2.13 eV.", "Measured on Sc2Se3 (Fddd): cohesive energy 4.91 eV per atom (heats of formation).", "Measured on Sc2Se3 (Sc2S3 type, orthorhombic, Fddd): density 4.55 g/cm³ (298 K)."], "notes_on_the_results": {"notes": ["Through its 6 Se, Sc1 shares a face with 1 Sc, edges with 4 Sc, and corners with 6 Sc (Sc–Se–Sc 128 to 135°). Through its 6 Se, Sc2 shares a face with 1 Sc, edges with 6 Sc, and corners with 6 Sc (Sc–Se–Sc 128 to 135°).", "The crystal lies 40 meV per atom above another structure of this formula, one from the Materials Project in space group Fddd. That structure has a formation energy of −1.976 eV per atom and 23.9 Å³ per atom, and is listed with 20 atoms in its primitive cell. On its own mesh of k-points, that structure's gap is 0.9 eV in r²SCAN+rVV10 (a full calculation, which looks between those k-points, may find it up to 1 eV narrower, or closed). The Materials Project or the COD lists a sample in that space group.", "No moments survive from a start with parallel spins.", "The band gap is indirect, from Γ to the zone-boundary point k = (0.5, 0.5, −0.5). The least direct gap lies at Γ. Here k is in the reciprocal axes of the conventional cell."], "on_the_method": {"known_error": "On compounds with a large volume per atom in our tests, it missed measured formation enthalpies by 0.06 eV per atom and volumes by 1.7% on average. Its competing phases and elements may have used any of our builds. Put on one zero, their energies agreed within 0.13 meV per atom in nine of ten, but about one magnetic run in fifty ended in another state."}}, "run_times": {"relaxation_and_ground_state": ["The learned potential PET-MAD, first guess at the structure, which DFT may not use (10 atoms): 13 s on 4 vCPUs (Intel Xeon).", "r²SCAN+rVV10 single point, 2 runs (10 atoms): 14 s (36 k-points, spin-polarised) and 18 s (150 k-points) on 4 vCPUs (AMD EPYC).", "r²SCAN+rVV10 relaxation (10 atoms, 36 k-points, 6 steps): 11 s on 16 vCPUs (AMD EPYC).", "r²SCAN+rVV10 single point with band energies (10 atoms, 36 k-points, bands at 93 k-points): 8 s on 16 vCPUs (AMD EPYC).", "r²SCAN+rVV10 single point with band energies (10 atoms, 36 k-points, bands at 27 k-points): 11 s on 4 vCPUs (AMD EPYC).", "Together these used 8.8 vCPU-minutes."]}}